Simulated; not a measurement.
{"formula": "YTe3", "space_group": "Cmcm", "property": "sound speeds, the Debye temperature, and rough estimates of the thermal conductivity", "method": {"name": "Christoffel's equation for sound, starting from the crystal as relaxed in LAK", "program": "VASP 6.6.1", "run_in": "LAK", "by_quantity": ["Debye temperature, longitudinal speed of sound, transverse speed of sound: LAK, from the elastic constants"], "in_general": "The elastic constants, from strained cells in the ground state's own method, give the speeds and the Debye temperature. Cahill's model gives the conductivity of a glass, and Slack's formula a rough one for the crystal, with no scattering calculated and the anharmonicity guessed from Poisson's ratio. In our test on 51 measured crystals, with r²SCAN's elastic constants, Slack's was typically off by a factor of 2.6, either way. The ground state's own program gives the stresses. Our own scripts fit the elastic constants to them, and apply the published formulas.", "caveats": ["LAK has no long-range dispersion forces, so any speed that rests on contacts between neutral layers, chains or molecules is unsure."]}, "notes": ["LAK has no long-range dispersion forces, so any speed that rests on contacts between neutral layers, chains or molecules is unsure."], "caution": "Some of these results are doubtful; see the notes after them.", "values": {"longitudinal_sound_speed_of_a_polycrystal_in_km/s": 3.06, "shear_sound_speed_of_a_polycrystal_in_km/s": 1.62, "Debye_mean_of_the_sound_speeds_in_km/s": 1.6, "highest_sound_speed_in_any_direction_in_km/s": 4.49, "lowest_sound_speed_in_any_direction_in_km/s": 0.96, "acoustic_impedance_of_a_polycrystal_in_MRayl": 18.4, "Debye_temperature_from_the_elastic_constants_in_K": 149, "least_lattice_thermal_conductivity_at_300_K_by_Cahill's_model_in_W/(m_K)": 0.34, "lattice_thermal_conductivity_at_300_K_by_Slack's_formula_in_W/(m_K)": null}, "structure": {"cell": {"a": 4.379, "b": 27.065, "c": 4.38}, "sites": [["Y", "4c", 0, 0.1723, 0.25], ["Te", "4c", 0, 0.2925, 0.25], ["Te", "4c", 0, 0.5769, 0.25], ["Te", "4c", 0, 0.9231, 0.25]], "relaxed_in": "LAK", "starting_structure": "a calculated one from the Materials Project"}, "notes_on_the_results": {"notes": ["Sound, from the elastic constants by VASP's LAK: in a polycrystal 3.06 km/s lengthwise and 1.62 in shear, from a bulk modulus of 35.1 GPa, a shear modulus of 15.9 GPa and a density of 6.04 g/cm³. Its acoustic impedance is 18.4 MRayl.", "The three waves' speeds in km/s are 3.98, 2.72 and 0.97 along a; 2.48, 0.97 and 0.96 along b; 3.97, 2.72 and 0.96 along c. Over all directions they range from 0.96 to 4.49.", "Debye temperature: 149 K, from a mean speed of 1.60 km/s, which is over the single crystal's directions and weights the slowest waves most.", "Cahill's model gives 0.34 W/(m K) at 300 K for the conductivity that its lattice would have as a glass, which is roughly the least that it could have.", "In LAK it is a metal, whose electrons carry and scatter heat, so Slack's estimate is left out.", "A strain moves atoms by up to 0.12 Å, so a constant may depend on the strain's size."]}, "run_times": {"this_calculation": ["The learned potential PET-OMat, finite-difference Hessian to precondition DFT's relaxation, 7 runs (8 atoms): 9 to 13 s each on 4 vCPUs, summing to 69 s.", "VASP, LAK relaxation in a fixed cell for the elastic constants, 7 runs (8 atoms, 16×16×16 k-mesh): from 39 min (3 steps) to 1.9 h (4 steps) on 32 vCPUs, summing to 9.3 h.", "VASP, LAK single point for the elastic constants (8 atoms, 16×16×16 k-mesh): 26 min on 16 vCPUs (AMD EPYC).", "Together these used 305 vCPU-hours."]}}